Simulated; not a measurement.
{"formula": "Mg2Zn", "space_group": "Pnma", "property": "Bader charges", "method": {"name": "r²SCAN, with Bader's analysis of the density", "program": "our DFT code", "known_error": "In our tests on over 100 crystals, our DFT code's and VASP's mean charges of an element differed by 0.01 e in the median, and by about 0.3 e at most, in perchlorates, where our DFT code's match a calculation with all the electrons."}, "notes": ["A Bader charge is not an oxidation state: in a salt it's usually smaller, and in an alloy it also counts how the atoms share the space.", "Our own script averages the atoms' charges, and gives any maximum of the density on a bond between two like atoms of a non-metal or metalloid to those atoms.", "Electrons between the atoms, as in an electride, count as an atom's unless the density has a maximum there."], "structure": {"cell": {"a": 5.917, "b": 4.526, "c": 8.555}, "sites": [["Mg", "4c", 0.0456, 0.25, 0.209], ["Mg", "4c", 0.1777, 0.25, 0.5575], ["Zn", "4c", 0.2097, 0.25, 0.8805]], "relaxed_in": "r²SCAN", "starting_structure": "a calculated one from the Alexandria database"}, "values": {"mean_charges_e": {"Mg": 1.41, "Zn": -2.82}, "mean_basin_volumes_Å3": {"Mg": 7.9, "Zn": 41.6}}, "ground_state": {"method": "r²SCAN", "program": "our DFT code", "energy_above_hull_meV_per_atom": 25, "magnetic_order": "none"}, "notes_on_the_results": {"notes": ["The remaining notes are on the crystal's structure and ground state.", "Another structure of this formula, one from Alexandria in space group Ibam, lies 19 meV per atom below the crystal."]}, "run_times": {"this_property": ["Our DFT code, r²SCAN single point with Bader charges (12 atoms, 378 k-points): 38 s on 4 vCPUs (Intel Xeon)."]}}